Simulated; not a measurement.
{"formula": "K2MnS2", "space_group": "Ibam", "property": "Bader charges", "method": {"name": "r²SCAN+rVV10, with Bader's analysis of the density", "program": "our DFT code", "known_error": "In our tests on over 100 crystals, our DFT code's and VASP's mean charges of an element differed by 0.01 e in the median, and by about 0.3 e at most, in perchlorates, where our DFT code's match a calculation with all the electrons."}, "notes": ["A Bader charge is not an oxidation state: in a salt it's usually smaller, and in an alloy it also counts how the atoms share the space.", "Our own script averages the atoms' charges, and gives any maximum of the density on a bond between two like atoms of a non-metal or metalloid to those atoms.", "The remaining notes are on the crystal's structure and ground state.", "Without a U, the gap in r²SCAN+rVV10 of a compound with moments on an open d shell can be several times too narrow.", "r²SCAN+rVV10 can choose the wrong magnetic order, or give one to a crystal that really has none."], "values": {"mean_charges_e": {"K": 0.8, "Mn": 1.11, "S": -1.35}, "mean_basin_volumes_Å3": {"K": 22.0, "Mn": 12.8, "S": 36.9}}, "structure": {"cell": {"a": 6.86, "b": 12.575, "c": 6.055}, "sites": [["K", "8j", 0.1564, 0.3527, 0], ["Mn", "4a", 0, 0, 0.25], ["S", "8j", 0.195, 0.1035, 0]], "relaxed_in": "r²SCAN+rVV10", "starting_structure": "a measured one from the Crystallography Open Database"}, "ground_state": {"method": "r²SCAN+rVV10", "program": "our DFT code", "energy_above_hull_meV_per_atom": 0, "magnetic_order": "antiferromagnetic"}, "run_times": {"this_property": ["Our DFT code, r²SCAN+rVV10 single point with Bader charges (10 atoms, 147 k-points, spin-polarised): 24 s on 16 vCPUs (AMD EPYC)."]}}